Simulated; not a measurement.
{"formula": "C12H8CoN8", "space_group": "P-1", "property": "Bader charges", "method": {"name": "r²SCAN+rVV10, with Bader's analysis of the density", "program": "our DFT code", "known_error": "In our tests on over 100 crystals, our DFT code's and VASP's mean charges of an element differed by 0.01 e in the median, and by about 0.3 e at most, in perchlorates, where our DFT code's match a calculation with all the electrons."}, "notes": ["Sites are numbered by element in the order of the structure's list, and are given only where an element's atoms differ by 0.05 e or more.", "A Bader charge is not an oxidation state: in a salt it's usually smaller, and in an alloy it also counts how the atoms share the space.", "Our own script averages the atoms' charges, and gives any maximum of the density on a bond between two like atoms of a non-metal or metalloid to those atoms.", "The remaining notes are on the crystal's structure and ground state.", "r²SCAN makes azides too stable beside N₂. So an azide can seem stable though the real one would release energy by giving off N₂.", "Without a U, the gap in r²SCAN+rVV10 of a compound with moments on an open d shell can be several times too narrow.", "r²SCAN+rVV10 can choose the wrong magnetic order, or give one to a crystal that really has none."], "values": {"mean_charges_e": {"Co": 1.34, "C": 0.17, "N": -0.52, "H": 0.1}, "charges_of_unlike_sites_e": {"C1": 0.57, "C2": -0.01, "C3": 0.51, "C4": 0.57, "C5": 0.51, "C6": -0.04, "C7": 0.0, "C8": -0.02, "C9": 0.0, "C10": -0.03, "C11": -0.03, "C12": -0.02, "N1": -1.33, "N2": -1.32, "N3": -0.42, "N4": -0.22, "N5": -0.09, "N6": -0.27, "N7": -0.26, "N8": -0.22}, "mean_basin_volumes_Å3": {"Co": 9.3, "C": 9.8, "N": 13.7, "H": 6.3}}, "structure": {"cell": {"a": 6.747, "b": 9.889, "c": 10.356, "alpha": 110.93, "beta": 102.63, "gamma": 104.68}, "sites": [["Co", "2i", 0.0885, 0.3822, 0.3946], ["C", "2i", -0.0072, 0.2959, 0.0636], ["C", "2i", 0.097, 0.8055, 0.0869], ["C", "2i", 0.1647, 0.8989, 0.8774], ["C", "2i", 0.1568, 0.866, 0.5201], ["C", "2i", 0.2029, 0.9426, 0.7654], ["C", "2i", 0.2202, 0.9588, 0.1317], ["C", "2i", 0.2581, 0.01, 0.0259], ["C", "2i", 0.2785, 0.017, 0.5474], ["C", "2i", 0.3275, 0.098, 0.8035], ["C", "2i", 0.3632, 0.1337, 0.6887], ["C", "2i", 0.383, 0.1666, 0.0614], ["C", "2i", 0.4141, 0.2093, 0.9539], ["N", "2i", 0.0387, 0.7492, 0.8339], ["N", "2i", 0.1179, 0.8293, 0.6257], ["N", "2i", 0.1548, 0.5125, 0.6176], ["N", "2i", 0.2, 0.4747, 0.7147], ["N", "2i", 0.2414, 0.4394, 0.8093], ["N", "2i", 0.3049, 0.5656, 0.3788], ["N", "2i", 0.3473, 0.2974, 0.4392], ["N", "2i", 0.4794, 0.6323, 0.4699], ["H", "2i", 0.0618, 0.7608, 0.1641], ["H", "2i", 0.0969, 0.416, 0.1028], ["H", "2i", 0.0892, 0.7727, 0.4098], ["H", "2i", 0.2878, 0.0426, 0.2466], ["H", "2i", 0.3026, 0.0412, 0.4569], ["H", "2i", 0.4502, 0.2508, 0.1762], ["H", "2i", 0.458, 0.2518, 0.7135], ["H", "2i", 0.5058, 0.3288, 0.9811]], "relaxed_in": "r²SCAN+rVV10", "starting_structure": "a measured one from the Crystallography Open Database"}, "ground_state": {"method": "r²SCAN+rVV10", "program": "our DFT code", "energy_above_hull_meV_per_atom": 274, "magnetic_order": "antiferromagnetic"}, "notes_on_the_results": {"notes": ["The remaining notes are on the crystal's structure and ground state.", "Its volume ends 6% smaller than in the measured structure from which it began. The calculation leaves out thermal and zero-point expansion."]}, "run_times": {"this_property": ["Our DFT code, r²SCAN+rVV10 single point with Bader charges (116 atoms, 48 k-points, spin-polarised): 9.1 min on 16 vCPUs (AMD EPYC)."]}}